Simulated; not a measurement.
{"formula": "Ni", "space_group": "R-3m", "property": "magnetocrystalline anisotropy and orbital moments", "method": {"name": "r²SCAN with spin–orbit coupling, in the projected form, by second variation, summed by tetrahedra", "program": "dft", "known_error": "On 20 ferromagnetic metals in our tests, given their measured structures and orders, it had the measured easy direction for 16 and the anisotropy constant within a factor of two for 10, but another order can reverse its sign. r²SCAN has no unique form for spins that can tilt. On 60 random magnets with small cells, in the DFT code but with smearing, older PAW data and coarser k-meshes, the spin–orbit part in its multicollinear form, which we trust less, differed from the projected form's by a median of 21%, and had the other sign for 6. In the projected form, second variation came within 10% of self-consistent runs for 56 of the 58 of those that had both."}, "notes": ["The anisotropy is for 0 K, and includes the dipolar energy. We haven't tested the orbital moments against measurements.", "An element's sites are numbered as they come in the structure.", "The remaining notes are on the crystal's structure and ground state.", "r²SCAN can give a metal moments that are too large, or that the real one lacks, and can choose the wrong order."], "caution": "The crystal's structure or ground state is in some doubt; see the notes after the results.", "values": {"anisotropy_constant_MJ_per_m3": -0.22, "anisotropy_energy_meV_per_magnetic_atom": -0.015, "easy_plane_at_right_angles_to": "c", "direction_is_clear_of_the_k_point_error": true, "field_that_turns_it_out_of_the_plane_T": 0.71, "spin_magnetisation_T": 0.79, "orbital_moments_μB": {"spins along c": {"Ni1": 0.054, "Ni2": 0.046}, "spins along a": {"Ni1": 0.05, "Ni2": 0.05}}}, "measured": ["Measured on Ni (phase not stated): magnetic anisotropy constant -0.005 MJ/m³ (298 K, K1, cubic).", "Measured on Ni (phase not stated): magnetic anisotropy constant -0.0055 MJ/m³ (single crystal, K1, cubic).", "Measured on Ni (phase not stated): magnetic anisotropy constant -0.0045 MJ/m³ (298 K, K1, cubic).", "Measured on Ni (Fm-3m): saturation magnetisation 0.63 T (0 K).", "Measured on Ni (Fm-3m): saturation magnetisation 0.609 T (300 K).", "Measured on Ni (Fm-3m): saturation magnetisation 0.641 T (0 K)."], "structure": {"cell": {"a": 2.458, "c": 18.169}, "sites": [["Ni", "3a", 0, 0, 0], ["Ni", "6c", 0, 0, 0.2226]], "relaxed_in": "r²SCAN", "starting_structure": "a calculated one from the Alexandria database"}, "ground_state": {"method": "r²SCAN", "program": "dft", "energy_above_hull_meV_per_atom": 20, "magnetic_order": "ferromagnetic"}, "notes_on_the_results": {"notes": ["Spin–orbit coupling is added to the collinear state by second variation. In r²SCAN the spin moments within atomic spheres are Ni1 0.84, Ni2 0.76 μB.", "The spins lie in the plane at right angles to c. Along c they cost 0.0147 meV per magnetic atom more, so K = −0.224 MJ/m³, to within about 0.076 from the k-points and how they are summed.", "In meV per magnetic atom, the energy along a less that along c is made of −0.0126 from spin–orbit coupling in second variation with smearing, −0.0021 from removing the smearing and −0.0001 from the dipolar fields between the atoms (without a sample's shape). Half the change in each element's spin–orbit energy is Ni −0.0128. That would add up to the first part if second order were exact.", "Orbital moments are means over a site's atoms, projected on orthogonalised (Löwdin) atomic orbitals, in second variation, and positive where parallel to the atom's spin.", "As a magnet it has no easy axis, and so no magnetic hardness.", "The dipolar part is summed over the spin density of the run without spin–orbit coupling. It leaves out each atom's field on itself, taking an atom to be all the points that lie nearest to it. With touching spheres as the atoms, it would be +0.0000 meV per magnetic atom, in place of −0.0001.", "In its projected form, r²SCAN sees the spin density only along the direction that is being tested, so a tilt of the spins away from that direction has no exchange field.", "The finest k-mesh has 36,450 points. The directions' energies are summed on it by tetrahedra, which have no smearing but converge more slowly with the k-mesh. The density, the spin and orbital moments and the elements' shares have a Gaussian smearing of 0.1 eV. The PAW data and the cutoff, of 528 eV, are the defaults of the DFT code.", "The remaining notes are on the crystal's structure and ground state.", "Another structure of this formula, a measured one (COD 9013024) in space group Fm-3m, lies 20 meV per atom below the crystal."]}, "run_times": {"this_property": ["r²SCAN single point (3 atoms, 1,350 k-points, spin-polarised): 22 s on 4 vCPUs (Intel Xeon).", "NumPy and SciPy, dipolar sum over the spin density: 3 s on 4 vCPUs (Intel Xeon).", "r²SCAN single point with force-theorem magnetic anisotropy, continued from the converged state, 2 runs (3 atoms, 1,350 k-points, spin-polarised): 2.5 min (10,800-point k-mesh for the non-self-consistent bands) and 5.3 min (36,450-point k-mesh for the non-self-consistent bands) on 4 vCPUs (Intel Xeon).", "Together these used 33 vCPU-minutes."]}}